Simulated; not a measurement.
{"formula": "Y2In3Sn3", "space_group": "Pmmm", "property": "plasma frequency and Fermi velocity", "method": {"name": "r²SCAN", "program": "The DFT code and BoltzTraP2 26.3.1", "known_error": "In our tests on 28 metals, its plasma frequencies missed the measured ones by 13% in the median and were mostly too high, most of all in the magnets Fe and FeSn, at 1.7 and 2.6 times the measured."}, "notes": ["BoltzTraP2 interpolated the bands from 3172 irreducible k-points. The sums over the Fermi surface are at 300 K, without spin–orbit coupling. The plasma frequency is Drude's, unscreened. All electrons are taken to have one mean free path λ, which isn't calculated. Correlations that make electrons heavier are left out.", "The remaining notes are on the crystal's structure and ground state.", "r²SCAN puts grey tin, the reference for Sn, about 0.1 eV per atom too far below white tin, the metal (against the real difference in Mehl et al., arXiv:2010.07168). So a metal's formation energy can be about 0.1 eV too high for each Sn atom, as our fit to measured intermetallics also finds, with a wide scatter. That changes its energy above the hull only where elemental Sn is a competing phase."], "structure": {"cell": {"a": 4.697, "b": 4.743, "c": 9.08}, "sites": [["Y", "2q", 0, 0, 0.2531], ["In", "1e", 0, 0.5, 0], ["In", "2t", 0.5, 0.5, 0.247], ["Sn", "1b", 0.5, 0, 0], ["Sn", "1d", 0.5, 0, 0.5], ["Sn", "1g", 0, 0.5, 0.5]], "relaxed_in": "r²SCAN", "starting_structure": "a calculated one from the Materials Project"}, "values": {"plasma_frequency_eV": 6.36, "rms_fermi_velocity_1e5_m_per_s": 9.45, "resistivity_times_mean_free_path_1e-16_ohm_m2": 12.3, "lowest_plasma_frequency_eV": 6.33, "highest_plasma_frequency_eV": 6.4, "resistivity_times_mean_free_path_along_best_axis_1e-16_ohm_m2": 12.2, "resistivity_times_mean_free_path_along_worst_axis_1e-16_ohm_m2": 12.5}, "ground_state": {"method": "r²SCAN", "program": "dft", "energy_above_hull_meV_per_atom": 27, "magnetic_order": "none"}, "notes_on_the_results": {"notes": ["The plasma frequency is 6.40 eV along b, 6.36 along c and 6.33 along a, with a root mean square of 6.36. On their own k-mesh, these sums have 0.44 states per eV and atom at the Fermi level.", "The resistivity times λ is 12.2 × 10⁻¹⁶ Ω m² along b, 12.3 along c and 12.5 along a, with a harmonic mean of 12.3."]}, "run_times": {"this_property": ["r²SCAN single point with band energies (8 atoms, 216 k-points, bands at 80 k-points): 18 s on 4 vCPUs (AMD EPYC).", "r²SCAN single point with band energies, 9 runs (8 atoms, 216 k-points): from 10 s (bands at 183 k-points) to 32 s (bands at 1,586 k-points) on 16 vCPUs (AMD EPYC), summing to 2.6 min.", "BoltzTraP2, band interpolation and Boltzmann transport, 4 runs (8 atoms, 5 bands): from 9 s (80 irreducible k-points) to 18 s (1,210 irreducible k-points) on 4 vCPUs (Intel Xeon), summing to 51 s.", "BoltzTraP2, band interpolation and Boltzmann transport (8 atoms, 5 bands, 3,172 irreducible k-points): 38 s on 32 vCPUs (Intel Xeon).", "Together these used 67 vCPU-minutes."]}}